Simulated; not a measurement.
{"material": "amorphous Al₀.₉La₀.₁O₁.₅ on InGaAs₂", "family": "amorphous insulators on silicon, germanium and other cubic channels", "design": {"channel": "InGaAs2", "host": "Al", "guest": "La", "share": 0.1, "nitrogen": 0}, "what": "one periodic stack of amorphous Al₀.₉La₀.₁O₁.₅ and InGaAs₂(001), with two interfaces", "formula": "Al59Ga24In24La7As40O111", "method": "A stack is periodic, with two abrupt interfaces on InGaAs₂(001), and has no native oxide, interlayer, hydrogen or fixed charge. Both of the channel's faces end in Ga and In. The insulator has just enough extra anions to take the electrons of the faces' cut bonds. The channel is an unstrained, ordered cell of eight atoms, and not a random alloy. The insulator was melted and quenched between the faces by the learned potential PET-MAD, with every mass set to 25 u, under restraints that keep the channel whole, its back bonds free of anions, the anions apart and the film unpolarised. Then r²SCAN relaxed it for up to about eight steps at one k-point, with the channel's inner planes held, and lined up the two sides by the potentials at their atoms. The insulator's edges are medians over 6 cells of the glass alone, which PET-MAD quenched and r²SCAN relaxed. They are from PBE0 with 1/ε∞ of exact exchange, in one snapshot of PET-MAD's zero-point and 300 K vibrations. The channel's edges are HSE06's at r²SCAN's lattice, with the valence edge raised as spin–orbit coupling raises r²SCAN's. The code is our DFT code, but for the channel's lattice and spin–orbit shift and the glass's ε∞, which are VASP's.", "check_against_measurements": {"summary": "This method failed its check, against internal photoemission from one group on 12 channels and photoemission from seven groups on silicon. Between channels, a change in the insulator's conduction edge over the channel's valence edge was 0.68 eV off (root mean square), where 0.5 was allowed and predicting no change gives 0.70. A change of insulator was 0.69 eV off for electrons, against 0.64, and 0.87 for holes, against 0.92. Without silica, both were about twice as far off as predicting no change. Against internal photoemission, the conduction edges of insulators other than silica lay 0.5 eV too low on silicon, on average, and 0.5 eV too high on germanium. Barriers for holes were 0.7 eV too high on average, and Al₂O₃'s and HfO₂'s on silicon 0.9 to 2.3 eV too high. Nine of the alloy channels weren't compared, SiGe among them. The channel's gap, which the barrier for electrons subtracts, is unchecked, as are the density, the permittivity and the bonds.", "properties": {}}, "caveats": ["The potential feels no long-range field, and it sets where the ions near the interface end up, and so the interface's dipole. Melting eight pairs again in r²SCAN moved their mean barriers by up to 0.7 eV, and the standard errors leave that out.", "A stack has a gap if r²SCAN gives it over 0.3 eV at its one k-point. The others are averaged in, and the mean is unsound if they are the majority.", "By our own rule, a cell is partly crystallised if its cations' strongest Bragg peak is over half a perfect crystal's. Glassy ones have 0.15 to 0.4 of it, and some lie between.", "The hybrid's gaps of these glasses can miss those of real films by about 2 eV either way. Silica's is 9.9 eV against a measured 8.9 (Afanas'ev and Stesmans, 2000)."], "against_photoemission": "This very pair wasn't compared. In the check's Al₂O₃ on InGaAs₂, the insulator's conduction edge over the channel's valence edge is 0.27 eV below one group's measured value, and the barrier for holes is 1.33 eV above what follows from that group's gap of the insulator. This design may miss by another amount.", "this_stack": {"electron_barrier_ev": 2.758, "hole_barrier_ev": 3.788, "r2scan_gap_at_one_k_point_ev": 1.313}, "mean_of_all_stacks": {"electron_barrier_ev": 2.907, "hole_barrier_ev": 3.636, "percent_with_a_gap": 100.0}, "partly_crystallised": false, "strongest_bragg_peak_of_the_cations": 0.146, "mean_atom_of_the_channel_faces": {"bonds_to_insulator_anions": 2.25, "bonds_to_insulator_cations": 0.25, "bonds_along_the_face": 0.0, "share_with_under_four_bonds": 0.0}, "largest_force_left_ev_angstrom": 0.079, "quench_ps": 14.4, "structure_from_learned_potential": {"lattice_angstrom": [[11.782, 0.0, 0.0], [0.0, 11.782, 0.0], [0.0, 0.0, 31.877]], "sites_fractional": [["Ga", 0.0093, 0.0148, 0.4641], ["In", 0.2288, 0.2242, 0.4549], ["Ga", 0.0262, 0.5003, 0.4712], ["In", 0.2511, 0.7249, 0.4826], ["Ga", 0.499, 0.0244, 0.4687], ["In", 0.7334, 0.234, 0.4596], ["Ga", 0.477, 0.5294, 0.4613], ["In", 0.7229, 0.7211, 0.4522], ["As", 0.1112, 0.3758, 0.4138], ["As", 0.3867, 0.1213, 0.415], ["As", 0.1201, 0.8657, 0.4271], ["As", 0.3699, 0.6471, 0.4146], ["As", 0.6065, 0.3851, 0.4183], ["As", 0.8831, 0.1242, 0.4146], ["As", 0.6015, 0.88, 0.4191], ["As", 0.8928, 0.6186, 0.4163], ["Ga", 0.997, 0.2502, 0.3684], ["In", 0.2446, 0.9889, 0.3722], ["Ga", 0.9996, 0.7516, 0.3719], ["In", 0.2499, 0.5021, 0.3699], ["Ga", 0.5027, 0.2553, 0.37], ["In", 0.7458, 0.9957, 0.3705], ["Ga", 0.4977, 0.7549, 0.3693], ["In", 0.7499, 0.4984, 0.3702], ["As", 0.1151, 0.125, 0.3234], ["As", 0.385, 0.375, 0.3234], ["As", 0.1151, 0.625, 0.3234], ["As", 0.385, 0.875, 0.3234], ["As", 0.6151, 0.125, 0.3234], ["As", 0.885, 0.375, 0.3234], ["As", 0.6151, 0.625, 0.3234], ["As", 0.885, 0.875, 0.3234], ["Ga", 0.0, 0.0, 0.2772], ["In", 0.25, 0.25, 0.2772], ["Ga", 0.0, 0.5, 0.2772], ["In", 0.25, 0.75, 0.2772], ["Ga", 0.5, 0.0, 0.2772], ["In", 0.75, 0.25, 0.2772], ["Ga", 0.5, 0.5, 0.2772], ["In", 0.75, 0.75, 0.2772], ["As", 0.1151, 0.375, 0.231], ["As", 0.385, 0.125, 0.231], ["As", 0.1151, 0.875, 0.231], ["As", 0.385, 0.625, 0.231], ["As", 0.6151, 0.375, 0.231], ["As", 0.885, 0.125, 0.231], ["As", 0.6151, 0.875, 0.231], ["As", 0.885, 0.625, 0.231], ["Ga", 0.0, 0.25, 0.1848], ["In", 0.25, 0.0, 0.1848], ["Ga", 0.0, 0.75, 0.1848], ["In", 0.25, 0.5, 0.1848], ["Ga", 0.5, 0.25, 0.1848], ["In", 0.75, 0.0, 0.1848], ["Ga", 0.5, 0.75, 0.1848], ["In", 0.75, 0.5, 0.1848], ["As", 0.1151, 0.125, 0.1386], ["As", 0.385, 0.375, 0.1386], ["As", 0.1151, 0.625, 0.1386], ["As", 0.385, 0.875, 0.1386], ["As", 0.6151, 0.125, 0.1386], ["As", 0.885, 0.375, 0.1386], ["As", 0.6151, 0.625, 0.1386], ["As", 0.885, 0.875, 0.1386], ["Ga", 0.9994, 0.008, 0.0912], ["In", 0.2466, 0.2532, 0.0927], ["Ga", 0.0034, 0.4972, 0.0901], ["In", 0.2461, 0.7545, 0.0916], ["Ga", 0.4951, 0.0089, 0.0963], ["In", 0.7481, 0.2613, 0.0895], ["Ga", 0.5006, 0.5007, 0.0933], ["In", 0.7609, 0.7414, 0.0931], ["As", 0.1071, 0.3632, 0.0447], ["As", 0.3968, 0.1396, 0.0488], ["As", 0.1267, 0.8918, 0.0434], ["As", 0.3898, 0.63, 0.048], ["As", 0.6155, 0.3965, 0.0407], ["As", 0.9074, 0.1534, 0.0446], ["As", 0.6234, 0.8881, 0.0589], ["As", 0.8891, 0.6304, 0.038], ["Ga", 0.0485, 0.1956, 0.9789], ["In", 0.2816, 0.0104, 0.9999], ["Ga", 0.986, 0.7931, 0.0006], ["In", 0.2659, 0.4767, 0.0111], ["Ga", 0.4895, 0.2732, 0.9975], ["In", 0.763, 0.0131, 0.0171], ["Ga", 0.5073, 0.7749, 0.0136], ["In", 0.71, 0.5595, 0.9918], ["Al", 0.2832, 0.6887, 0.7653], ["O", 0.8953, 0.1979, 0.5146], ["O", 0.1472, 0.7405, 0.7583], ["Al", 0.0282, 0.7012, 0.9022], ["O", 0.3872, 0.2077, 0.7264], ["O", 0.177, 0.1665, 0.8784], ["O", 0.1318, 0.4785, 0.7298], ["O", 0.4364, 0.9426, 0.5968], ["O", 0.8558, 0.5516, 0.8059], ["O", 0.8777, 0.9013, 0.9891], ["O", 0.9152, 0.7051, 0.7596], ["O", 0.6855, 0.3055, 0.5176], ["Al", 0.2053, 0.5453, 0.8482], ["O", 0.727, 0.0493, 0.5552], ["O", 0.0205, 0.8111, 0.9394], ["O", 0.8035, 0.2582, 0.7325], ["O", 0.9202, 0.0292, 0.5881], ["O", 0.6296, 0.3299, 0.8543], ["Al", 0.7952, 0.6069, 0.7595], ["O", 0.4127, 0.411, 0.6706], ["Al", 0.9274, 0.8452, 0.7408], ["Al", 0.18, 0.0957, 0.8277], ["O", 0.5382, 0.6, 0.6766], ["O", 0.991, 0.7489, 0.5498], ["O", 0.7868, 0.8429, 0.5871], ["O", 0.9787, 0.3604, 0.7833], ["Al", 0.6833, 0.1966, 0.8336], ["O", 0.9437, 0.728, 0.8563], ["O", 0.186, 0.5429, 0.9558], ["Al", 0.3281, 0.9745, 0.5598], ["Al", 0.1276, 0.4052, 0.6808], ["Al", 0.6703, 0.1811, 0.7383], ["O", 0.5969, 0.422, 0.6069], ["O", 0.0277, 0.3244, 0.9451], ["Al", 0.8719, 0.5083, 0.6628], ["Al", 0.1053, 0.4448, 0.7801], ["O", 0.1613, 0.6584, 0.8843], ["O", 0.9122, 0.952, 0.5078], ["Al", 0.3438, 0.0652, 0.724], ["Al", 0.8378, 0.5234, 0.9002], ["O", 0.4012, 0.5707, 0.6125], ["Al", 0.2441, 0.3041, 0.8552], ["Al", 0.9871, 0.9809, 0.6348], ["O", 0.7371, 0.6221, 0.8811], ["Al", 0.3832, 0.4951, 0.7913], ["Al", 0.8709, 0.0705, 0.5392], ["Al", 0.7243, 0.9408, 0.6854], ["O", 0.707, 0.7812, 0.668], ["O", 0.087, 0.0905, 0.6506], ["O", 0.7191, 0.8426, 0.8407], ["O", 0.2037, 0.1615, 0.9699], ["O", 0.5144, 0.5378, 0.8178], ["O", 0.0361, 0.124, 0.8209], ["La", 0.0126, 0.5301, 0.5716], ["Al", 0.5282, 0.2749, 0.6023], ["O", 0.8171, 0.519, 0.7159], ["O", 0.6329, 0.6572, 0.5944], ["Al", 0.6471, 0.1234, 0.9273], ["O", 0.2018, 0.3089, 0.6417], ["O", 0.6037, 0.3008, 0.7118], ["Al", 0.8444, 0.3957, 0.8136], ["O", 0.2928, 0.1973, 0.8142], ["O", 0.7912, 0.0332, 0.8047], ["O", 0.2351, 0.5175, 0.6614], ["O", 0.1002, 0.132, 0.4878], ["O", 0.6711, 0.6815, 0.7532], ["O", 0.4971, 0.1812, 0.5566], ["O", 0.6525, 0.0469, 0.7187], ["O", 0.5481, 0.439, 0.921], ["O", 0.3094, 0.6255, 0.8158], ["O", 0.6279, 0.727, 0.977], ["Al", 0.3041, 0.4196, 0.6236], ["Al", 0.6662, 0.8499, 0.9441], ["O", 0.1553, 0.5751, 0.4964], ["O", 0.6557, 0.0814, 0.8707], ["O", 0.588, 0.6212, 0.488], ["Al", 0.4091, 0.8839, 0.9324], ["O", 0.1492, 0.4158, 0.879], ["O", 0.0839, 0.5621, 0.8137], ["O", 0.3312, 0.8367, 0.753], ["La", 0.7242, 0.4943, 0.5258], ["O", 0.5345, 0.8244, 0.7155], ["O", 0.5457, 0.8586, 0.9124], ["O", 0.1963, 0.0405, 0.7307], ["Al", 0.7533, 0.7259, 0.6201], ["O", 0.4639, 0.8454, 0.8245], ["O", 0.6859, 0.0, 0.9564], ["Al", 0.6171, 0.7069, 0.7031], ["O", 0.8687, 0.4081, 0.8689], ["Al", 0.6707, 0.3637, 0.9102], ["O", 0.676, 0.2294, 0.5966], ["O", 0.2326, 0.4804, 0.571], ["Al", 0.8681, 0.8243, 0.5376], ["Al", 0.298, 0.6194, 0.5765], ["O", 0.2442, 0.4186, 0.811], ["O", 0.2182, 0.9573, 0.8098], ["O", 0.7776, 0.388, 0.6623], ["O", 0.9051, 0.5254, 0.5073], ["O", 0.9979, 0.9127, 0.7841], ["O", 0.3622, 0.5713, 0.7421], ["Al", 0.7375, 0.3573, 0.6113], ["O", 0.3442, 0.2832, 0.8977], ["Al", 0.4275, 0.2045, 0.7827], ["O", 0.8477, 0.9814, 0.6567], ["O", 0.8622, 0.6316, 0.6323], ["O", 0.7613, 0.461, 0.941], ["La", 0.9429, 0.2083, 0.8864], ["Al", 0.4076, 0.4059, 0.9211], ["O", 0.9742, 0.5665, 0.9197], ["O", 0.7448, 0.2348, 0.9201], ["La", 0.6301, 0.9033, 0.776], ["Al", 0.9369, 0.0477, 0.7916], ["Al", 0.0379, 0.24, 0.5227], ["Al", 0.3608, 0.9203, 0.7988], ["Al", 0.0818, 0.4546, 0.9275], ["Al", 0.7641, 0.9808, 0.8556], ["O", 0.3784, 0.3756, 0.9754], ["O", 0.2797, 0.2839, 0.5141], ["O", 0.5336, 0.1923, 0.9517], ["Al", 0.0852, 0.1186, 0.7054], ["O", 0.8858, 0.0002, 0.8845], ["Al", 0.1366, 0.896, 0.758], ["Al", 0.4678, 0.2836, 0.6889], ["La", 0.5469, 0.7908, 0.5409], ["O", 0.9684, 0.1091, 0.7415], ["O", 0.7976, 0.8252, 0.9196], ["O", 0.1736, 0.683, 0.5967], ["O", 0.6397, 0.9866, 0.6378], ["O", 0.4163, 0.0418, 0.7732], ["Al", 0.7688, 0.9897, 0.6058], ["O", 0.3962, 0.9811, 0.6822], ["O", 0.7084, 0.4179, 0.7773], ["Al", 0.3951, 0.8365, 0.7013], ["Al", 0.1568, 0.186, 0.612], ["O", 0.8205, 0.2434, 0.8221], ["Al", 0.2682, 0.6315, 0.9217], ["O", 0.3521, 0.75, 0.9194], ["O", 0.0622, 0.8573, 0.6251], ["O", 0.4871, 0.1825, 0.6465], ["O", 0.7491, 0.7608, 0.5145], ["O", 0.3627, 0.7041, 0.5369], ["O", 0.3347, 0.0155, 0.9279], ["Al", 0.3749, 0.5647, 0.6839], ["Al", 0.2763, 0.1538, 0.9209], ["O", 0.0452, 0.876, 0.7082], ["Al", 0.9492, 0.2591, 0.7434], ["O", 0.454, 0.3554, 0.788], ["La", 0.5033, 0.6863, 0.8661], ["Al", 0.1096, 0.8087, 0.5762], ["La", 0.1178, 0.698, 0.6725], ["O", 0.3893, 0.3307, 0.5919], ["Al", 0.3542, 0.2259, 0.5554], ["Al", 0.4936, 0.0262, 0.638], ["O", 0.8333, 0.437, 0.5827], ["Al", 0.5468, 0.5576, 0.6225], ["O", 0.3457, 0.527, 0.8936], ["O", 0.6191, 0.111, 0.4867], ["O", 0.0644, 0.2336, 0.5754], ["O", 0.0842, 0.3818, 0.5107], ["Al", 0.5853, 0.4094, 0.8095], ["Al", 0.9694, 0.6524, 0.8079], ["Al", 0.7316, 0.3877, 0.718], ["O", 0.2087, 0.8905, 0.5496], ["O", 0.4243, 0.9549, 0.5133], ["O", 0.015, 0.4805, 0.6542], ["O", 0.7913, 0.8885, 0.7324], ["O", 0.3722, 0.4793, 0.4971], ["Al", 0.2382, 0.4371, 0.5161], ["O", 0.9809, 0.0816, 0.9473], ["O", 0.5925, 0.1811, 0.7883], ["Al", 0.9178, 0.94, 0.9353], ["O", 0.2743, 0.1153, 0.5801], ["Al", 0.6415, 0.1712, 0.5406], ["Al", 0.798, 0.7517, 0.8718], ["O", 0.0645, 0.2714, 0.7071], ["O", 0.4108, 0.8778, 0.9878], ["O", 0.3226, 0.7195, 0.6816]]}, "structure_after_r2scan": {"lattice_angstrom": [[11.782, 0.0, 0.0], [0.0, 11.782, 0.0], [0.0, 0.0, 31.877]], "sites_fractional": [["Ga", 0.0032, 0.0007, 0.4621], ["In", 0.2261, 0.2116, 0.4529], ["Ga", 0.0232, 0.488, 0.471], ["In", 0.2435, 0.717, 0.4874], ["Ga", 0.4972, 0.0038, 0.467], ["In", 0.7307, 0.2174, 0.4601], ["Ga", 0.4731, 0.5143, 0.4591], ["In", 0.7161, 0.7043, 0.4515], ["As", 0.1108, 0.3686, 0.4133], ["As", 0.3879, 0.113, 0.4143], ["As", 0.1178, 0.8548, 0.4262], ["As", 0.3661, 0.6454, 0.4165], ["As", 0.6064, 0.3742, 0.4185], ["As", 0.8816, 0.1178, 0.4135], ["As", 0.6017, 0.868, 0.4176], ["As", 0.8935, 0.6141, 0.4167], ["Ga", 0.9946, 0.247, 0.3681], ["In", 0.2411, 0.9842, 0.3726], ["Ga", 0.9973, 0.7487, 0.3717], ["In", 0.2489, 0.501, 0.3709], ["Ga", 0.5003, 0.2509, 0.3699], ["In", 0.7425, 0.991, 0.3703], ["Ga", 0.493, 0.749, 0.369], ["In", 0.748, 0.4944, 0.371], ["As", 0.1151, 0.125, 0.3234], ["As", 0.385, 0.375, 0.3234], ["As", 0.1151, 0.625, 0.3234], ["As", 0.385, 0.875, 0.3234], ["As", 0.6151, 0.125, 0.3234], ["As", 0.885, 0.375, 0.3234], ["As", 0.6151, 0.625, 0.3234], ["As", 0.885, 0.875, 0.3234], ["Ga", 0.0, 0.0, 0.2772], ["In", 0.25, 0.25, 0.2772], ["Ga", 0.0, 0.5, 0.2772], ["In", 0.25, 0.75, 0.2772], ["Ga", 0.5, 0.0, 0.2772], ["In", 0.75, 0.25, 0.2772], ["Ga", 0.5, 0.5, 0.2772], ["In", 0.75, 0.75, 0.2772], ["As", 0.1151, 0.375, 0.231], ["As", 0.385, 0.125, 0.231], ["As", 0.1151, 0.875, 0.231], ["As", 0.385, 0.625, 0.231], ["As", 0.6151, 0.375, 0.231], ["As", 0.885, 0.125, 0.231], ["As", 0.6151, 0.875, 0.231], ["As", 0.885, 0.625, 0.231], ["Ga", 0.0, 0.25, 0.1848], ["In", 0.25, 0.0, 0.1848], ["Ga", 0.0, 0.75, 0.1848], ["In", 0.25, 0.5, 0.1848], ["Ga", 0.5, 0.25, 0.1848], ["In", 0.75, 0.0, 0.1848], ["Ga", 0.5, 0.75, 0.1848], ["In", 0.75, 0.5, 0.1848], ["As", 0.1151, 0.125, 0.1386], ["As", 0.385, 0.375, 0.1386], ["As", 0.1151, 0.625, 0.1386], ["As", 0.385, 0.875, 0.1386], ["As", 0.6151, 0.125, 0.1386], ["As", 0.885, 0.375, 0.1386], ["As", 0.6151, 0.625, 0.1386], ["As", 0.885, 0.875, 0.1386], ["Ga", 0.0022, 0.003, 0.0906], ["In", 0.2496, 0.2504, 0.0918], ["Ga", 0.0062, 0.4942, 0.0903], ["In", 0.2483, 0.7502, 0.0913], ["Ga", 0.4981, 0.0062, 0.0953], ["In", 0.7517, 0.2568, 0.0891], ["Ga", 0.5006, 0.4982, 0.0932], ["In", 0.7626, 0.7383, 0.0925], ["As", 0.1022, 0.3555, 0.0448], ["As", 0.3978, 0.1318, 0.0453], ["As", 0.1235, 0.8811, 0.0419], ["As", 0.3854, 0.6189, 0.0466], ["As", 0.6142, 0.3882, 0.0412], ["As", 0.9089, 0.1446, 0.0422], ["As", 0.6207, 0.8802, 0.0574], ["As", 0.8869, 0.6193, 0.0374], ["Ga", 0.0425, 0.1697, 0.9758], ["In", 0.2815, 0.9939, 0.9989], ["Ga", 0.9813, 0.7781, 0.999], ["In", 0.2617, 0.4635, 0.009], ["Ga", 0.4902, 0.2687, 0.9954], ["In", 0.7639, 0.9997, 0.0151], ["Ga", 0.5048, 0.7614, 0.0132], ["In", 0.7099, 0.5423, 0.9905], ["Al", 0.2853, 0.6612, 0.7611], ["O", 0.8927, 0.1742, 0.5135], ["O", 0.1556, 0.7244, 0.7489], ["Al", 0.0165, 0.6739, 0.9012], ["O", 0.379, 0.1757, 0.7248], ["O", 0.1698, 0.1402, 0.8757], ["O", 0.1226, 0.4565, 0.727], ["O", 0.4273, 0.9131, 0.5947], ["O", 0.8425, 0.5241, 0.8041], ["O", 0.8723, 0.8846, 0.9865], ["O", 0.9082, 0.6761, 0.7582], ["O", 0.6797, 0.2821, 0.5184], ["Al", 0.1963, 0.5204, 0.8456], ["O", 0.7241, 0.0228, 0.5536], ["O", 0.0131, 0.7868, 0.9376], ["O", 0.7961, 0.2305, 0.7301], ["O", 0.9154, 0.0025, 0.5881], ["O", 0.618, 0.2992, 0.8533], ["Al", 0.786, 0.5785, 0.7571], ["O", 0.4066, 0.379, 0.6686], ["Al", 0.9139, 0.8161, 0.7385], ["Al", 0.1746, 0.0664, 0.8252], ["O", 0.5389, 0.5677, 0.6746], ["O", 0.9866, 0.7256, 0.547], ["O", 0.785, 0.8154, 0.5855], ["O", 0.9703, 0.3359, 0.7808], ["Al", 0.6766, 0.1699, 0.8316], ["O", 0.9322, 0.7003, 0.8554], ["O", 0.1775, 0.5208, 0.9533], ["Al", 0.3225, 0.9459, 0.5567], ["Al", 0.1219, 0.3776, 0.6792], ["Al", 0.6636, 0.1514, 0.7361], ["O", 0.5916, 0.3911, 0.604], ["O", 0.0225, 0.2998, 0.9435], ["Al", 0.8657, 0.4767, 0.6599], ["Al", 0.0968, 0.4208, 0.7772], ["O", 0.1489, 0.6343, 0.8816], ["O", 0.9112, 0.9325, 0.5063], ["Al", 0.3375, 0.0327, 0.7229], ["Al", 0.8251, 0.4898, 0.8999], ["O", 0.3994, 0.5422, 0.6127], ["Al", 0.2349, 0.2782, 0.8523], ["Al", 0.979, 0.9503, 0.6357], ["O", 0.7284, 0.5958, 0.8823], ["Al", 0.3748, 0.466, 0.7888], ["Al", 0.8693, 0.0482, 0.5392], ["Al", 0.7108, 0.9073, 0.6835], ["O", 0.7128, 0.7449, 0.6653], ["O", 0.0791, 0.0638, 0.6491], ["O", 0.7129, 0.8142, 0.8384], ["O", 0.1986, 0.1388, 0.9676], ["O", 0.5049, 0.509, 0.816], ["O", 0.0311, 0.0945, 0.8178], ["La", 0.0086, 0.5001, 0.5711], ["Al", 0.5212, 0.2442, 0.6008], ["O", 0.8084, 0.4922, 0.713], ["O", 0.6342, 0.6243, 0.5918], ["Al", 0.6526, 0.1037, 0.9237], ["O", 0.196, 0.2789, 0.6403], ["O", 0.5955, 0.2706, 0.7098], ["Al", 0.8362, 0.3689, 0.8117], ["O", 0.2865, 0.1685, 0.8123], ["O", 0.7832, 0.0051, 0.8022], ["O", 0.2303, 0.4881, 0.6591], ["O", 0.0968, 0.1173, 0.4843], ["O", 0.6615, 0.6528, 0.7513], ["O", 0.4907, 0.1523, 0.5543], ["O", 0.643, 0.0187, 0.7159], ["O", 0.5352, 0.4321, 0.9127], ["O", 0.2986, 0.5968, 0.8117], ["O", 0.6275, 0.7109, 0.9781], ["Al", 0.2988, 0.3885, 0.6222], ["Al", 0.6608, 0.8309, 0.9438], ["O", 0.1526, 0.5596, 0.4973], ["O", 0.6503, 0.0545, 0.8689], ["O", 0.5863, 0.6019, 0.4867], ["Al", 0.404, 0.8605, 0.9303], ["O", 0.1397, 0.3906, 0.8765], ["O", 0.0746, 0.5387, 0.8106], ["O", 0.3543, 0.7985, 0.7528], ["La", 0.7179, 0.4718, 0.5261], ["O", 0.5427, 0.8027, 0.7066], ["O", 0.5411, 0.8311, 0.9121], ["O", 0.1882, 0.0079, 0.7279], ["Al", 0.7556, 0.6948, 0.6169], ["O", 0.4573, 0.8174, 0.8272], ["O", 0.6754, 0.9837, 0.9556], ["Al", 0.618, 0.6763, 0.6997], ["O", 0.8684, 0.3842, 0.8661], ["Al", 0.6457, 0.3289, 0.913], ["O", 0.6685, 0.1968, 0.5959], ["O", 0.232, 0.4544, 0.5699], ["Al", 0.8652, 0.8039, 0.5355], ["Al", 0.2962, 0.5928, 0.5771], ["O", 0.2341, 0.391, 0.8084], ["O", 0.2117, 0.9272, 0.8064], ["O", 0.769, 0.3587, 0.6602], ["O", 0.8991, 0.5044, 0.5065], ["O", 0.9883, 0.8842, 0.7811], ["O", 0.3587, 0.5392, 0.7389], ["Al", 0.7318, 0.325, 0.6092], ["O", 0.3351, 0.2614, 0.8957], ["Al", 0.4206, 0.1748, 0.7811], ["O", 0.837, 0.9516, 0.6556], ["O", 0.8644, 0.5993, 0.628], ["O", 0.7453, 0.4292, 0.9408], ["La", 0.9377, 0.1851, 0.8828], ["Al", 0.3972, 0.3883, 0.917], ["O", 0.9622, 0.5397, 0.9193], ["O", 0.7515, 0.2106, 0.9137], ["La", 0.6177, 0.874, 0.7743], ["Al", 0.9288, 0.0199, 0.7893], ["Al", 0.0348, 0.2204, 0.5207], ["Al", 0.3558, 0.887, 0.7985], ["Al", 0.0732, 0.43, 0.9252], ["Al", 0.7576, 0.9528, 0.8531], ["O", 0.3765, 0.3644, 0.9725], ["O", 0.2739, 0.2621, 0.5132], ["O", 0.5588, 0.2134, 0.9455], ["Al", 0.0788, 0.0933, 0.7036], ["O", 0.8799, 0.9756, 0.8815], ["Al", 0.1228, 0.873, 0.7535], ["Al", 0.4599, 0.2514, 0.6873], ["La", 0.5438, 0.7683, 0.5416], ["O", 0.9615, 0.0821, 0.7393], ["O", 0.7895, 0.8053, 0.9177], ["O", 0.1696, 0.6564, 0.5952], ["O", 0.6304, 0.9512, 0.6348], ["O", 0.4096, 0.0101, 0.7721], ["Al", 0.7632, 0.9615, 0.6046], ["O", 0.3889, 0.9505, 0.6807], ["O", 0.6986, 0.3889, 0.7754], ["Al", 0.3985, 0.8057, 0.6989], ["Al", 0.149, 0.1575, 0.6104], ["O", 0.8131, 0.217, 0.8192], ["Al", 0.2563, 0.6109, 0.9188], ["O", 0.3436, 0.7264, 0.919], ["O", 0.0613, 0.8329, 0.6226], ["O", 0.4787, 0.1508, 0.6446], ["O", 0.7423, 0.7472, 0.5128], ["O", 0.3647, 0.6768, 0.5384], ["O", 0.335, 0.9965, 0.9253], ["Al", 0.3729, 0.534, 0.6809], ["Al", 0.2679, 0.1304, 0.9181], ["O", 0.027, 0.8503, 0.7043], ["Al", 0.9413, 0.2322, 0.7416], ["O", 0.4455, 0.3258, 0.7863], ["La", 0.4996, 0.6507, 0.8671], ["Al", 0.1044, 0.7804, 0.5742], ["La", 0.116, 0.6707, 0.6719], ["O", 0.3828, 0.3001, 0.5903], ["Al", 0.3473, 0.1972, 0.5532], ["Al", 0.4855, 0.9952, 0.6365], ["O", 0.8296, 0.4047, 0.5815], ["Al", 0.5459, 0.5271, 0.6205], ["O", 0.3305, 0.5063, 0.8893], ["O", 0.6178, 0.0904, 0.485], ["O", 0.061, 0.209, 0.5732], ["O", 0.0799, 0.3637, 0.5096], ["Al", 0.576, 0.3802, 0.8083], ["Al", 0.955, 0.6226, 0.8077], ["Al", 0.7224, 0.3594, 0.716], ["O", 0.2067, 0.8537, 0.5436], ["O", 0.4185, 0.9317, 0.5107], ["O", 0.0086, 0.4471, 0.6517], ["O", 0.7773, 0.857, 0.731], ["O", 0.3657, 0.4542, 0.4918], ["Al", 0.2354, 0.4164, 0.5147], ["O", 0.9776, 0.0564, 0.944], ["O", 0.5853, 0.1514, 0.7862], ["Al", 0.9138, 0.9169, 0.9321], ["O", 0.2656, 0.0845, 0.577], ["Al", 0.6367, 0.1443, 0.5396], ["Al", 0.7878, 0.725, 0.8714], ["O", 0.0599, 0.245, 0.7063], ["O", 0.4069, 0.8611, 0.986], ["O", 0.3237, 0.6897, 0.6794]]}, "definitions": "The barrier for holes is the channel's valence edge less the insulator's, and that for electrons is the insulator's conduction edge less the channel's. By our own rule, the glass's valence edge passes over one filled level for every 20 anions, which in oxides usually puts it 0.2 to 0.7 eV under the highest, and with nitrogen can put it further. Its conduction edge passes over up to as many empty levels that are spread over fewer than ten atoms.", "run_times": ["r²SCAN and HSE06 on the channel's crystal in our DFT code (8 atoms): 279 s on 16 vCPUs (AMD EPYC).", "melt, quench and vibrations of the glass with PET-MAD, 6 runs (120 atoms): 2,777 to 2,895 s each on 4 vCPUs (AMD EPYC).", "r²SCAN relaxation of the glass in our DFT code, 6 runs (120 atoms): 106 to 367 s each on 16 vCPUs (AMD EPYC, Intel Xeon).", "levels of the glass in our DFT code, once with HSE06 and twice with dielectric-dependent PBE0, 6 runs (120 atoms): 172 to 497 s each on 16 vCPUs (AMD EPYC, Intel Xeon).", "melt and quench of the insulator on the channel with PET-MAD, 10 runs (265 atoms): 664 to 1,689 s each on 16 vCPUs (AMD EPYC, Intel Xeon).", "r²SCAN relaxation of the stack in our DFT code, 10 runs (265 atoms): 257 to 719 s each on 16 vCPUs (AMD EPYC, Intel Xeon)."]}